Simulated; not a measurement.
{"formula": "TaFeIr2", "space_group": "P4/mmm", "property": "plasma frequency and Fermi velocity", "method": {"name": "r²SCAN", "program": "The DFT code and BoltzTraP2 26.3.1", "known_error": "In our tests on 28 metals, its plasma frequencies missed the measured ones by 13% in the median and were mostly too high, most of all in the magnets Fe and FeSn, at 1.7 and 2.6 times the measured."}, "notes": ["BoltzTraP2 interpolated the bands from 180 irreducible k-points. The sums over the Fermi surface are at 300 K, without spin–orbit coupling. The plasma frequency is Drude's, unscreened. All electrons are taken to have one mean free path λ, which isn't calculated. Correlations that make electrons heavier are left out.", "These are the figures of the magnetic order that is given, and can change much with that order.", "The remaining notes are on the crystal's structure and ground state.", "r²SCAN puts the magnetic metals Cr, Fe and Co too low in energy beside many of their compounds, so one that has been made can seem unstable, most of all where that element is among its competing phases.", "r²SCAN can give a metal moments that are too large, or that the real one lacks, and can choose the wrong order."], "structure": {"cell": {"a": 3.955, "c": 3.686}, "sites": [["Ta", "1a", 0, 0, 0], ["Fe", "1c", 0.5, 0.5, 0], ["Ir", "2e", 0, 0.5, 0.5]], "relaxed_in": "r²SCAN", "starting_structure": "a calculated one from the Alexandria database"}, "values": {"plasma_frequency_eV": 4.21, "rms_fermi_velocity_1e5_m_per_s": 5.13, "resistivity_times_mean_free_path_1e-16_ohm_m2": 15.0, "lowest_plasma_frequency_eV": 3.6, "highest_plasma_frequency_eV": 5.23, "resistivity_times_mean_free_path_along_best_axis_1e-16_ohm_m2": 9.43, "resistivity_times_mean_free_path_along_worst_axis_1e-16_ohm_m2": 21.3}, "ground_state": {"method": "r²SCAN", "program": "dft", "energy_above_hull_meV_per_atom": 18, "magnetic_order": "antiferromagnetic"}, "notes_on_the_results": {"notes": ["The plasma frequency is 3.60 eV in the ab plane and 5.23 along c, with a root mean square of 4.21. On their own k-mesh, these sums have 0.37 states per eV and atom at the Fermi level.", "The resistivity times λ is 21.3 × 10⁻¹⁶ Ω m² in the ab plane and 9.43 along c, with a harmonic mean of 15.0."]}, "run_times": {"this_property": ["r²SCAN single point with band energies, 3 runs (8 atoms, 784 k-points, spin-polarised): from 13 s (bands at 80 k-points) to 21 s (bands at 320 k-points) on 16 vCPUs (AMD EPYC), summing to 49 s.", "BoltzTraP2, band interpolation and Boltzmann transport, 2 runs (8 atoms, 14 bands): 9 s (80 irreducible k-points) and 15 s (180 irreducible k-points) on 4 vCPUs (AMD EPYC).", "Together these used 15 vCPU-minutes."]}}